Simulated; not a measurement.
{"formula": "Sr2Rh3As2", "space_group": "C2/m", "property": "plasma frequency and Fermi velocity", "method": {"name": "r²SCAN", "program": "The DFT code and BoltzTraP2 26.3.1", "known_error": "In our tests on 28 metals, its plasma frequencies missed the measured ones by 13% in the median and were mostly too high, most of all in the magnets Fe and FeSn, at 1.7 and 2.6 times the measured."}, "notes": ["BoltzTraP2 interpolated the bands from 1016 irreducible k-points. The sums over the Fermi surface are at 300 K, without spin–orbit coupling. The plasma frequency is Drude's, unscreened. All electrons are taken to have one mean free path λ, which isn't calculated. Correlations that make electrons heavier are left out."], "values": {"plasma_frequency_eV": 3.11, "rms_fermi_velocity_1e5_m_per_s": 4.03, "resistivity_times_mean_free_path_1e-16_ohm_m2": 23.0, "lowest_plasma_frequency_eV": 0.86, "highest_plasma_frequency_eV": 4.06, "resistivity_times_mean_free_path_along_best_axis_1e-16_ohm_m2": 12.7, "resistivity_times_mean_free_path_along_worst_axis_1e-16_ohm_m2": 168}, "structure": {"cell": {"a": 11.283, "b": 3.929, "c": 7.25, "beta": 114.84}, "sites": [["Sr", "4i", 0.3762, 0, 0.2387], ["Rh", "2a", 0, 0, 0], ["Rh", "4i", 0.1578, 0, 0.4187], ["As", "4i", 0.3522, 0, 0.7778]], "relaxed_in": "r²SCAN", "starting_structure": "a calculated one from the Alexandria database"}, "ground_state": {"method": "r²SCAN", "program": "dft", "energy_above_hull_meV_per_atom": 123, "magnetic_order": "none"}, "notes_on_the_results": {"notes": ["The plasma frequency is 4.06 eV along b, 3.43 at 21° from the normal to the ab plane and 0.86 at 4° from [10−1], with a root mean square of 3.11. On their own k-mesh, these sums have 0.48 states per eV and atom at the Fermi level.", "The resistivity times λ is 12.7 × 10⁻¹⁶ Ω m² along b, 21.8 at 22° from the normal to the ab plane and 168 at 3° from [10−1], with a harmonic mean of 23.0."]}, "run_times": {"this_property": ["r²SCAN single point with band energies, 5 runs (7 atoms, 300 k-points): from 10 s (bands at 144 k-points) to 34 s (bands at 320 k-points) on 16 vCPUs, summing to 1.9 min.", "BoltzTraP2, band interpolation and Boltzmann transport, 3 runs (7 atoms, 4 bands): from 4 s (144 irreducible k-points) to 9 s (1,016 irreducible k-points) on 4 vCPUs (AMD EPYC), summing to 19 s.", "Together these used 31 vCPU-minutes."]}}